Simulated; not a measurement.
{"formula": "Cu2CdGeSeS3", "space_group": "Cm", "property": "point defect", "of": {"defect": "Se vacancy"}, "method": {"name": "DD-RSH-CAM supercell at one k-point, with the atoms held where r²SCAN left them after a search in PBEsol, and corrected for its size", "program": "VASP 6.6.1, with our DFT code for the band gap and the permittivities, and pydefect 0.10.1 for the correction", "known_error": "Seven anion vacancies' levels were 0.2 eV from measured ones on average."}, "notes": ["Charges from +2 to 0 were calculated, in a supercell of 48 atoms whose images lie 10.3 Å apart. There, at one mean-value k-point, away from Γ, VASP relaxed six defect structures with PBEsol, and then, with r²SCAN, the best at each charge that the defect held. A relaxation stops, often at its first step in the second functional, once it is predicted to gain under 4 meV more in the first or 8 meV in the second, and that gain is counted. One that runs out of steps may have up to 50 meV left. The size correction (after Kumagai and Oba) uses a static permittivity of 11.4 to 11.7 by axis.", "The remaining notes are on the crystal's structure and ground state.", "r²SCAN puts Cu's and Ag's filled d levels too high, so such a compound's gap is typically 0.6 to 1.1 eV too narrow, and can close."], "caution": "Some of these results are doubtful; see the notes after them.", "values": {"host_band_gap_eV": 1.87, "stable_charges": [0], "further_charges_may_be_stable": true, "transition_levels": []}, "structure": {"cell": {"a": 7.872, "b": 7.862, "c": 6.581, "beta": 126.17}, "sites": [["Cu", "4b", 0, 0.2353, 0], ["Cd", "2a", 0.4909, 0, 0.4775], ["Ge", "2a", 0.9838, 0, 0.4829], ["Se", "2a", 0.3571, 0, 0.762], ["S", "2a", 0.8914, 0, 0.7488], ["S", "4b", 0.3561, 0.2743, 0.2184]], "relaxed_in": "r²SCAN", "starting_structure": "a calculated one from the Open Quantum Materials Database"}, "ground_state": {"method": "r²SCAN", "program": "our DFT code", "energy_above_hull_meV_per_atom": 14, "magnetic_order": "none"}, "notes_on_the_results": {"notes": ["VASP then ran DD-RSH-CAM on one of the defect's structures and on the perfect cell, with the atoms held. Those are the states that were stable in r²SCAN or might become so, and the hybrid hasn't tested any other charge. The valence-band top is the perfect cell's highest level, moved by r²SCAN's step from its k-point to the true top, and the gap of 1.9 eV is DD-RSH-CAM's by our DFT code. DD-RSH-CAM's share of exact exchange falls from 100% at short range to 11% at long range, which is the inverse of the crystal's electronic permittivity, and is half way between at 0.4 Å. In our tests DD-RSH-CAM gives Cu₂O its measured gap, but makes those of CuCl, CuBr and CuI 0.5 to 0.8 eV too wide.", "The defect is neutral at every Fermi level, with no level found in the gap. No positive state was found to be stable in the gap. No negative state was found to be stable in the gap.", "Counting from the valence-band top, the study from r²SCAN's energies, in HSE06's gap of 1.4 eV, has no level in the gap.", "At a charge of 0, its nearest Ge (at first 2.37 Å away) moves about 0.4 Å inwards, its 2 nearest Cu (at first 2.44 Å away) move about 0.45 Å outwards, and its nearest Cd (at first 2.63 Å away) moves about 0.55 Å inwards.", "No run was made at a negative charge, since the search stops where PBEsol shows no level of the defect's own for more electrons, so such a state isn't ruled out."]}, "run_times": {"this_property": ["Our DFT code, r²SCAN DFPT permittivity and Born charges with their ground state (8 atoms, 245 k-points, further k-points of its own for the field's response): 9.6 min on 4 vCPUs (Intel Xeon Platinum 8488C).", "Our DFT code, RPA@r²SCAN dielectric matrix at one q-point with its ground state (8 atoms, 4 k-points, 686 empty bands, 150 eV screening cutoff): 19 s on 16 vCPUs (Intel Xeon).", "Our DFT code, DD-RSH-CAM single point (8 atoms, 100 k-points): 2.3 min on 16 vCPUs (Intel Xeon).", "Our DFT code, DD-RSH-CAM's screened stand-in single point with band energies (8 atoms, 100 k-points, bands at 2 k-points): 1.9 min on 16 vCPUs (Intel Xeon).", "Our DFT code, r²SCAN single point (8 atoms, 60 k-points): 10 s on 4 vCPUs (Intel Xeon 6975P-C).", "Our DFT code, HSE06 single point with band energies (8 atoms, 100 k-points, bands at 2 k-points): 41 s on 16 vCPUs (AMD EPYC).", "Our DFT code, r²SCAN single point with band energies (8 atoms, 128 k-points, bands at 4 k-points): 9 s on 4 vCPUs (AMD EPYC).", "Our DFT code, r²SCAN DFPT Γ-point phonons, permittivity and Born charges with their ground state (8 atoms, 245 k-points, further k-points of its own for the field's response): 5.5 min on 4 vCPUs (AMD EPYC 9R45).", "pydefect, finite-size charge corrections, 3 runs: 2 s each on 4 vCPUs (AMD EPYC), summing to 6 s.", "Its runs, timed or not, include those on the perfect crystal, and the semilocal search for the defect's structures."]}}